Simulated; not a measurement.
{"film": "amorphous Y₂Si₂O₇", "guest": "Cu", "charge": "+1", "method": "Plane-wave PAW DFT in our DFT code, at Γ, in fixed periodic cells with one added atom of the guest. Many starts were proposed by a learned potential, and r²SCAN found every structure here, with a cutoff of 330 eV, coarse grids and a held total spin. Energies are single points at those structures, with a free spin and the program's search for lower electronic states, in r²SCAN, r²SCAN+rVV10 and PBEsol at 570 eV, and in HSE06 and DD-PBE0 at 510 eV. (The cutoffs are smooth, and the program's warnings quote their upper ends, 10% higher.) Another method may prefer another site, spin or path than r²SCAN's. DD-PBE0 is PBE0 with 1/ε∞ of exact exchange, here 0.32. A full shell with a wide gap was tested for a magnetic state only in r²SCAN. There is no spin–orbit coupling, and no thermal or zero-point term. A cell's highest filled and lowest empty Kohn–Sham levels are given where they lie at the guest, shifted for its images, which can put them outside the gap.", "cells": "The film is modelled by 5 periodic cells, with no surface, which were chosen from 8 for a low energy and a wide gap. They were quenched from the melt, with springs to keep hot anions from pairing: 5 by the learned potential NEP89, under 1 GPa, at a median of about 9 K/ps. The learned potential PET-MAD-S 1.6 then annealed each briefly and kept whichever of 210 or more local disturbances lowered it, and r²SCAN+rVV10 relaxed it to zero stress. This record uses 2 of them.", "check_against_measurements": "This film and charge haven't been checked. In the method's main check, which it missed, singly charged ions' barriers in SiO₂ and As₂Se₃ were about a quarter too low. Six looser comparisons were from 56% too low to 31% too high, and four disputed or doubtful measurements were missed by factors of 2 to 9.", "known_errors": "Cells' barriers scatter by a median 21% of their mean. A missed chain leaves a barrier too high, and a missed site too low. Searched twice as hard from another seed, 11 barriers under 2.8 eV moved by a mean of 7% (37% at worst). Higher ones are usually too high: 11 moved by a mean of 12% (39% at worst), mostly downwards. The RPA, at r²SCAN's structures, differed from 113 full shells' barriers by a mean of 4%, and VASP's r²SCAN from 14 barriers by 1%. In cells four times as large, 9 barriers at charge +1 moved by a mean of 1.4%, and 3 other saddles weren't found again. Real films have rarer and deeper traps, and other defects, than a few small cells do.", "film_alone": {"atoms_in_a_cell": {"O": 70, "Si": 20, "Y": 20}, "density_g_per_cm3": 4.04, "r²SCAN_permittivity_at_Γ_as_a_median_of_three_cells": {"static": 10.99, "optical": 3.09}, "gap_at_Γ_eV": {"r²SCAN": 4.9, "r²SCAN+rVV10": 4.79, "PBEsol": 4.26, "HSE06": 6.02, "DD-PBE0": 7.46}}, "definitions": "A cell's barrier is the highest top on the lowest chain of hops found that takes the guest from its lowest site to a site at least 10 Å away, and counts from the lowest site. The search, in r²SCAN, pulled the guest from the low sites in many directions, ran elastic bands between some of them, converged the saddles that mattered, and relaxed to both sides of each. The other methods were run only at the first site and r²SCAN's one or two highest tops, so they can miss their own highest. It's that atom's own barrier, with no field and no other defect. The charge is the whole cell's, and the barrier has no correction for its images. The film's strain energy is that of its atoms as they stand, with the guest taken away, over the untouched film. Its lasting change compares the last site with the first, each emptied and relaxed. Two of the film's atoms count as bonded up to 0.33 Å over their covalent radii's sum, unless both are Si, Ge, B or P and they share two or more N, O or C neighbours. A bond is listed as broken or made only if their distance also changes by over 0.5 Å, and a metal's contacts with metals, Si or Ge aren't listed.", "this_charge's_mean_energy_over_the_stablest_at_mid-gap_eV": {"r²SCAN": 0.0, "HSE06": 0.0}, "mean_barrier_eV": {"r²SCAN": 1.86, "r²SCAN+rVV10": 1.86, "PBEsol": 1.64, "HSE06": 1.74, "DD-PBE0": 1.71}, "methods_spread_percent_of_r²SCAN's": 12, "methods_agree_on_the_cells'_order": true, "rates": {"about": "log₁₀ of the rate a second of such a move, from each method's mean barrier, with an assumed prefactor of 10¹³ a second, no field, and the film and the charge unchanged. An error of 0.2 eV is 1.5 powers of ten at 400 °C.", "100 °C": {"r²SCAN": -12.1, "r²SCAN+rVV10": -12.1, "PBEsol": -9.1, "HSE06": -10.5, "DD-PBE0": -10.1, "r²SCAN's_slowest_and_fastest_cells": [-19.2, -5.1]}, "400 °C": {"r²SCAN": -0.9, "r²SCAN+rVV10": -0.9, "PBEsol": 0.7, "HSE06": 0.0, "DD-PBE0": 0.2, "r²SCAN's_slowest_and_fastest_cells": [-4.8, 3.0]}}, "by_cell": {"cell 1": {"search": "7 paths that a learned potential proposed, 1913 pulls (8 of them drawing together atoms of the film that had lost a bond) and 49 bands met 285 sites and 125 converged saddles, in 52,142 force calls, of which the last 5,202 gained little or nothing. It had gone on from a lower site that was found after it first ended.", "barrier_eV": {"r²SCAN": 2.38, "r²SCAN+rVV10": 2.38, "PBEsol": 2.04, "HSE06": 2.19, "DD-PBE0": 2.13, "RPA on r²SCAN's orbitals, at Γ only, with a screening cutoff of 400 eV": 2.23}, "r²SCAN": {"lowest_site": {"film's_bonds_changed": {"broken": {"Y–O": 8, "Si–O": 1}, "made": {"Y–O": 6, "Si–O": 1}}, "neighbours_Å": "O 1.84, O 1.86, O 2.42", "guest's_Bader_charge_e": 0.63, "cell's_moment_μB": 0, "highest_filled_level": {"over_the_film's_valence_edge_eV": 1.71, "share_on_the_guest": 0.72}, "film's_strain_energy_eV": 1.15, "atoms_within_3.6_Å_of_the_guest_xyz": "O -0.99 -0.81 1.33; O 1.51 0.60 -0.90; O 0.94 -1.89 -1.17; O -0.33 2.87 -0.33; O 2.35 0.34 1.72; Y 2.72 -1.13 0.02; O -0.57 0.69 -2.83; Y 0.51 -0.02 2.95; Y -1.76 -2.74 0.31; Y -2.77 0.57 1.68; O -1.05 1.55 2.77; Y 1.74 -0.31 -2.93; Y 1.79 2.68 -1.16; O -2.91 1.85 -0.10; Si -1.89 2.97 -0.68"}, "highest_top": {"distance_from_the_lowest_site_Å": 8.8, "film's_bonds_changed_since_then": {"broken": {"Y–O": 6, "Si–O": 1}, "made": {"Y–O": 8, "Si–O": 1}}, "neighbours_Å": "O 1.91, O 2.09, O 2.12, O 2.19", "guest's_Bader_charge_e": 0.68, "cell's_moment_μB": 0, "highest_filled_level": {"over_the_film's_valence_edge_eV": 1.44, "share_on_the_guest": 0.8}, "film's_strain_energy_eV": 1.15, "atoms_within_3.6_Å_of_the_guest_xyz": "O 1.82 -0.12 -0.56; O -1.27 -1.64 0.24; O -1.24 0.61 1.61; O -0.15 0.81 -2.03; Si -2.27 -0.54 0.91; Si 1.52 0.80 -1.86; O 0.87 -0.92 2.31; Y 0.65 -2.57 0.91; Si -0.10 0.22 2.81; O -0.55 2.82 -0.22; O -2.94 0.16 -0.37; O 1.79 2.39 -1.43; Si -1.06 0.17 -3.25; O 0.60 1.73 2.91; Y -2.35 2.19 -1.29; O -1.59 -1.29 -2.79"}, "hops": [{"top_eV": 1.81, "neighbours_at_the_top_Å": "O 1.82, O 1.84", "next_site_eV": 1.14, "neighbours_there_Å": "O 1.84, O 1.84", "guest_moves_Å": 0.1, "film's_largest_move_Å": 1.6, "lesser_sites_passed": 1}, {"top_eV": 1.99, "neighbours_at_the_top_Å": "O 1.86, O 1.86, O 2.52", "next_site_eV": 1.27, "neighbours_there_Å": "O 1.79, O 1.84, O 2.41", "guest_moves_Å": 3.4, "film's_largest_move_Å": 2.4, "lesser_sites_passed": 2}, {"top_eV": 2.04, "top_is": "the highest point of a pull or a band, as no saddle converged", "neighbours_at_the_top_Å": "O 1.74, O 1.86, O 2.50", "next_site_eV": 0.78, "neighbours_there_Å": "O 1.96, O 1.97, O 2.44, O 2.58", "guest_moves_Å": 3.7, "film's_largest_move_Å": 1.3, "lesser_sites_passed": 3}, {"top_eV": 1.15, "neighbours_at_the_top_Å": "O 1.97, O 2.18, O 2.54", "next_site_eV": 0.81, "neighbours_there_Å": "O 1.93, O 2.02, O 2.27, O 2.43, Y 3.15", "guest_moves_Å": 1.5, "film's_largest_move_Å": 0.6}, {"top_eV": 1.3, "neighbours_at_the_top_Å": "O 1.90, O 2.22, O 2.23, O 2.51", "next_site_eV": 0.74, "neighbours_there_Å": "O 1.90, O 1.95, O 2.23", "guest_moves_Å": 2.5, "film's_largest_move_Å": 0.3, "lesser_sites_passed": 1}, {"top_eV": 2.38, "neighbours_at_the_top_Å": "O 1.91, O 2.09, O 2.12, O 2.19", "next_site_eV": 1.37, "neighbours_there_Å": "O 1.92, O 1.94, O 2.09", "guest_moves_Å": 8.0, "film's_largest_move_Å": 0.3, "lesser_sites_passed": 3}], "film's_bonds_changed_at_the_end": {"broken": {"Y–O": 5, "Si–O": 1}, "made": {"Y–O": 8, "Si–O": 1}}, "lasting_change_in_the_film_eV": -0.33}}, "cell 2": {"search": "449 pulls and 16 bands met 147 sites and 40 converged saddles, in 14,605 force calls, of which the last 4,077 gained little or nothing.", "barrier_eV": {"r²SCAN": 1.34, "r²SCAN+rVV10": 1.33, "PBEsol": 1.24, "HSE06": 1.29, "DD-PBE0": 1.29}, "r²SCAN": {"lowest_site": {"film's_bonds_changed": {"broken": {"Y–O": 15, "Si–O": 2}, "made": {"Y–O": 18, "Si–O": 2}}, "neighbours_Å": "O 1.82, O 1.82, Y 2.94", "guest's_Bader_charge_e": 0.63, "cell's_moment_μB": 0, "highest_filled_level": {"over_the_film's_valence_edge_eV": 0.83, "share_on_the_guest": 0.77}, "film's_strain_energy_eV": 0.41, "atoms_within_3.6_Å_of_the_guest_xyz": "O 1.37 -0.72 -0.96; O -1.26 0.56 1.20; Si -0.90 2.15 1.20; O -1.70 -0.44 -2.10; O 2.26 0.24 1.59; Si 1.89 -2.20 -0.43; O 0.63 2.27 1.75; Y -1.08 -2.03 1.83; O -1.55 -2.48 -0.34; Si 2.11 1.81 1.18; O -0.79 2.90 -0.23; O 2.51 1.78 -0.38; Y 0.25 -1.51 -2.75; Si -2.51 -1.54 -1.25; O 1.59 -2.61 1.08; O 0.71 -1.27 3.22"}, "highest_top": {"distance_from_the_lowest_site_Å": 3.1, "film's_bonds_changed_since_then": "none", "neighbours_Å": "O 1.95, O 2.02, O 2.06, O 2.27, Y 2.56", "guest's_Bader_charge_e": 0.7, "cell's_moment_μB": 0, "highest_filled_level": {"over_the_film's_valence_edge_eV": 1.1, "share_on_the_guest": 0.78}, "film's_strain_energy_eV": 0.53, "atoms_within_3.6_Å_of_the_guest_xyz": "O -1.86 -0.11 0.56; O 1.69 -1.04 0.40; O -0.30 0.17 -2.03; O 1.52 1.62 0.50; Y 2.09 0.62 -1.34; Si 1.21 -1.14 1.96; O -0.32 -0.78 2.46; Si -2.33 1.12 -0.48; O -1.32 2.36 -0.94; Si -1.88 -0.99 1.99; Si 0.19 -0.97 -3.09; O 1.62 -1.34 -2.49; O -3.03 0.39 -1.74; O 2.08 -0.16 2.90; O 0.46 -3.56 -0.11"}, "hops": [{"top_eV": 1.34, "neighbours_at_the_top_Å": "O 1.95, O 2.02, O 2.06, O 2.27, Y 2.56", "next_site_eV": 0.11, "neighbours_there_Å": "O 1.96, O 2.06, O 2.11", "guest_moves_Å": 5.6, "film's_largest_move_Å": 0.7, "lesser_sites_passed": 3}, {"top_eV": 0.57, "neighbours_at_the_top_Å": "O 1.89, O 2.02, O 2.33", "next_site_eV": 0.08, "neighbours_there_Å": "O 1.89, O 1.91, O 2.31", "guest_moves_Å": 0.5, "film's_largest_move_Å": 1.2, "lesser_sites_passed": 5}, {"top_eV": 0.58, "neighbours_at_the_top_Å": "O 2.06, O 2.21, O 2.24, O 2.26, O 2.35, O 2.55, Y 2.81", "next_site_eV": 0.13, "neighbours_there_Å": "O 1.83, O 1.88, O 2.35", "guest_moves_Å": 3.7, "film's_largest_move_Å": 1.0, "lesser_sites_passed": 2}, {"top_eV": 0.93, "top_is": "the highest point of a pull or a band, as no saddle converged", "neighbours_at_the_top_Å": "O 1.96, O 2.12, O 2.15, O 2.21, Y 2.83", "next_site_eV": 0.53, "neighbours_there_Å": "O 1.87, O 1.92, O 2.35, Y 3.17", "guest_moves_Å": 1.8, "film's_largest_move_Å": 0.7, "lesser_sites_passed": 1}, {"top_eV": 0.92, "neighbours_at_the_top_Å": "O 1.89, O 2.00, O 2.17, O 2.44, Y 2.75", "next_site_eV": 0.5, "neighbours_there_Å": "O 1.88, O 1.91, O 2.38", "guest_moves_Å": 3.6, "film's_largest_move_Å": 0.6, "lesser_sites_passed": 2}, {"top_eV": 0.91, "neighbours_at_the_top_Å": "O 1.88, O 2.09, O 2.12, O 2.38, Y 2.72", "next_site_eV": 0.64, "neighbours_there_Å": "O 1.81, O 1.90, O 2.04", "guest_moves_Å": 1.9, "film's_largest_move_Å": 0.4}], "film's_bonds_changed_at_the_end": {"broken": {"Y–O": 11}, "made": {"Y–O": 8}}, "lasting_change_in_the_film_eV": 0.03}}}, "run_times": ["further relaxations at one charge, in r²SCAN at the searches' cutoff, in our DFT code, 2 runs (111 atoms): 977 to 1,339 s each on 16 vCPUs (Intel Xeon, Intel Xeon 6975P-C).", "a stretch of the search for hops, in r²SCAN at the searches' cutoff, in our DFT code, 3 runs (111 atoms): 4,586 to 8,346 s each on 16 vCPUs (AMD EPYC 9R45, Intel Xeon).", "relaxations of the film with the guest taken out, in r²SCAN at the searches' cutoff, in our DFT code, 3 runs (110 atoms): 143 to 229 s each on 4 vCPUs (AMD EPYC 9755).", "single points in r²SCAN, with the search for lower states, in our DFT code, 8 runs (110 to 111 atoms): 130 to 659 s each on 8 vCPUs (AMD EPYC 9755).", "a stretch of the search for hops, in r²SCAN at the searches' cutoff, in our DFT code, 6 runs (111 atoms): 335 to 1,824 s each on one H100.", "searches for saddles and their ends with a learned potential, and not DFT, 2 runs (111 atoms): 162 to 274 s each on one shared H100.", "saddles from proposed paths, in r²SCAN at the searches' cutoff, in our DFT code (111 atoms): 109 s on one H100.", "bands that could complete a lower chain, in r²SCAN at the searches' cutoff, in our DFT code, 4 runs (111 atoms): 38 to 59 s each on one H100.", "single points in r²SCAN, then r²SCAN+rVV10, then PBEsol, with the search for lower states, in our DFT code, 4 runs (111 atoms): 129 to 497 s each on 8 vCPUs (AMD EPYC 9755, Intel Xeon, Intel Xeon 6975P-C).", "single points in HSE06, then DD-PBE0, with the search for lower states, in our DFT code, 4 runs (111 atoms): 16 to 26 s each on one H100.", "single point with r²SCAN, then the RPA, in our DFT code, 2 runs (111 atoms): 43 to 47 s each on one H100."]}